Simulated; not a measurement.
{"formula": "Bi2Pt2O7", "space_group": "Fd-3m", "property": "electric field gradients and quadrupole couplings", "method": {"name": "r²SCAN", "program": "dft", "known_error": "In our tests on 74 crystals, 83 quadrupole couplings of various elements lay typically 10% from the measured ones, and within 25% four times in five, though small ones can be far off."}, "notes": ["The gradients are for atoms at rest. Vzz is the tensor's principal value of largest size. A coupling is the size of eQVzz/h, for the isotope's tabulated quadrupole moment Q (Stone, IAEA, INDC(NDS)-0833, 2021, and for Bi arXiv:2503.19488). A site's number counts its element's sites in the structure's order. The gradients are calculated with harder PAW data than usual, which can change the gradients at elements other than Bi by about a tenth.", "Spin–orbit coupling is left out, which can move the gradients at and beside Bi and Pt. In our tests it moved some heavy elements' by next to nothing, and Bi's in Bi₂Se₃ by over half.", "The remaining notes are on the crystal's structure and ground state.", "The ground state's two gaps alone don't show whether spin–orbit coupling has inverted the bands.", "With spin–orbit coupling a gap in r²SCAN is usually too narrow, unless the bands are inverted, so it needn't be nearer the real one than the gap without."], "caution": "Some of these results are doubtful; see the notes after them.", "values": {"sites": {"Bi": {"Vzz_1e21_V_per_m2": -16.8, "asymmetry": 0.0, "Vzz_axis": "along ⟨111⟩ (towards a neighbouring O)", "isotope": "209Bi", "quadrupole_coupling_size_MHz": 171, "highest_NQR_line_MHz": 28.5}, "Pt": {"Vzz_1e21_V_per_m2": null}, "O1": {"Vzz_1e21_V_per_m2": 0.0}, "O2": {"Vzz_1e21_V_per_m2": -11.0, "asymmetry": 1.0, "isotope": "17O", "quadrupole_coupling_size_MHz": 6.82, "highest_NQR_line_MHz": 1.81}}}, "structure": {"origin_choice": 2, "cell": {"a": 10.423}, "sites": [["Bi", "16c", 0, 0, 0], ["Pt", "16d", 0.5, 0.5, 0.5], ["O", "8a", 0.125, 0.125, 0.125], ["O", "48f", 0.4183, 0.125, 0.125]], "relaxed_in": "r²SCAN", "starting_structure": "a calculated one from the Materials Project"}, "ground_state": {"method": "r²SCAN", "program": "dft", "energy_above_hull_meV_per_atom": 11, "magnetic_order": "none"}, "notes_on_the_results": {"notes": ["In 10²¹ V/m², Vzz comes out as +11.7 (asymmetry 0.00) at Pt. That isn't given as a value, since it's what is left of large parts that cancel, on which our codes have disagreed.", "Among the atoms of Bi, Vzz lies along 4 different directions.", "By Löwdin's projections, Bi's p orbital along the axis of Vzz holds 0.52 electrons, and the two across it 0.53 each on average. These counts move charge from anions to cations, so they compare only between sites with like neighbours, and to about 0.03 electron. In our tests an imbalance of under 0.2 electron followed the gradient poorly.", "Where the asymmetry is near 1, Vzz's sign and axis say little.", "The remaining notes are on the crystal's structure and ground state.", "In our tests on compounds of Rh, Ir, Pd, Pt or Au with oxygen or a halogen, so narrow a gap in r²SCAN was typically 45 to 65% narrower than HSE06's, which may itself be too wide."]}, "run_times": {"this_property": ["r²SCAN single point with electric field gradients (22 atoms, 5×5×5 k-mesh, 800 eV cutoff): 16 s on 4 vCPUs (AMD EPYC).", "r²SCAN single point (22 atoms, 5×5×5 k-mesh): 7 s on 4 vCPUs (AMD EPYC).", "Together these used 92 vCPU-seconds."]}}